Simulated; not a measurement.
{"formula": "Sr4GaAl3", "space_group": "Pmm2", "property": "optical response and colour of a metal", "method": {"name": "r²SCAN", "program": "dft", "known_error": "In our tests on 21 metals, its reflectance near 633 nm missed the measured one by 4 percentage points in the median, but by 19 to 28 in copper, TiN and AuAl₂, and in an earlier test by 38 in VN."}, "notes": ["The spectrum is that of independent particles, without local fields or spin–orbit coupling. The free electrons' damping isn't calculated, but taken as 0.1 eV. The transitions between bands are smeared by 0.1 eV, and their lifetimes, which would smooth peaks and dips, are left out.", "A reflectance is a flat surface's at normal incidence, and the colour is that of its mirror reflection in daylight. They and ε are means over polarisations. The film is free-standing and has that mean ε, and the sunlight is AM1.5G. The sphere is far smaller than the wavelength, and a value for a range is a mean over photon energy.", "The lowest plasmon is taken as the first energy at which ε₁ rises through zero with an ε₂ under 2, or under 5 if that zero is sharp. The strongest peak of energy loss can lie far higher. Over 8 eV ε₁ often grazes zero, so the plasmon can be many eV wide, and another zero could have counted. Its energy hasn't been tested against measurement."], "values": {"unscreened_plasma_energy_of_free_electrons_eV": 2.82, "least_unscreened_plasma_energy_over_polarisations_eV": 1.92, "polarisation_of_plasmon_and_onset": "along a", "lowest_plasmon_eV": 10.15, "interband_onset_eV": null, "reflectance_percent": {"450 nm": 42, "550 nm": 45, "633 nm": 46, "650 nm": 46}, "permittivity_at_633_nm": {"ε1": -1.2, "ε2": 11}, "interband_ε2": {"0.5 eV": 23, "0.75 eV": 17, "1 eV": 18, "1.25 eV": 21, "1.5 eV": 15, "2 eV": 11, "3 eV": 6.3, "5 eV": 4.6}, "plasmonic_quality_−ε1/ε2_at_633_nm": 0.11, "colour_CIELAB": {"L*": 73, "a*": 0, "b*": 2, "C*": 2}, "sunlight_absorbed_by_an_opaque_piece_percent": 51, "daylight_through_a_10_nm_film_percent": 40, "width_of_hyperbolic_range_eV": 0.0, "absorption_of_a_small_sphere_in_water_um2_per_um3": {"400 to 700 nm": 25, "700 to 1350 nm": 8.0}, "mean_interband_ε2_from_800_to_2500_nm": 19}, "structure": {"cell": {"a": 4.518, "b": 4.916, "c": 11.941}, "sites": [["Sr", "1a", 0, 0, 0], ["Sr", "1b", 0, 0.5, 0.4924], ["Sr", "1c", 0.5, 0, 0.7115], ["Sr", "1d", 0.5, 0.5, 0.2127], ["Ga", "1a", 0, 0, 0.2962], ["Al", "1b", 0, 0.5, 0.7973], ["Al", "1c", 0.5, 0, 0.4059], ["Al", "1d", 0.5, 0.5, 0.9129]], "relaxed_in": "r²SCAN", "starting_structure": "a calculated one from the Alexandria database"}, "ground_state": {"method": "r²SCAN", "program": "dft", "energy_above_hull_meV_per_atom": 40, "magnetic_order": "none"}, "notes_on_the_results": {"notes": ["The free electrons' plasma energy is 2.82 eV (3.4 along a, 2.9 along b and 1.9 along c). The plasmon is given for light polarised along a, where the crystal conducts best. That polarisation's ε₁ first rises through zero at 0.68 eV, but with an ε₂ of 25 that is too damped to count as a plasmon. The lowest zero that is sharp, or has little loss, is the plasmon at 10.15 eV.", "Up to 8 eV, the mean ε₂ of the transitions between bands has a local peak of 21 at 1.2 eV. For light polarised along a, the ε₂ of the transitions between bands is already over 1 at 0.3 eV, the lowest energy that is looked at, so no onset is given. A clear window, in which it stays under 1 just above the plasmon, is looked for only where the plasmon lies under 5 eV.", "At 633 nm, by axis, ε is −2.1 + 9.9i along a, 3.5 + 8.5i along b and −5.0 + 15i along c. Depending on the polarisation, it reflects 47% along a, 34% along b and 56% along c, a contrast of 23 points by the unrounded values.", "The absorption of a small sphere of it in water has no strong, clear peak between 0.5 and 5 eV, but rises to 110 μm² per μm³ by 5 eV. The sphere's plasmon needs ε₁ near −3.5 and a small ε₂.", "From 1.10 eV to 3.70 eV, ε₁ is negative for one polarisation and positive for another, and that is the widest of several such stretches. But to count as hyperbolic it has to be larger in size than ε₂ in both, and no such range is 0.05 eV wide. Within that stretch it comes nearest at 3.04 eV, where ε is −4.9 + 6.1i along a, 3.8 + 5.9i along b and −0.72 + 6.7i along c."]}, "run_times": {"this_property": ["r²SCAN single point with independent-particle optics (8 atoms, 240 k-points, 120-point k-mesh for the optics, 124 bands, k·p interpolation between the k-points): 83 s on 4 vCPUs (AMD EPYC)."]}}